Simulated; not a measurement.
{"formula": "Ca2LaMg5", "space_group": "I4/mmm", "property": "Bader charges", "method": {"name": "r²SCAN, with Bader's analysis of the density", "program": "our DFT code", "known_error": "In our tests on over 100 crystals, our DFT code's and VASP's mean charges of an element differed by 0.01 e in the median, and by about 0.3 e at most, in perchlorates, where our DFT code's match a calculation with all the electrons."}, "notes": ["Sites are numbered by element in the order of the structure's list, and are given only where an element's atoms differ by 0.05 e or more.", "A Bader charge is not an oxidation state: in a salt it's usually smaller, and in an alloy it also counts how the atoms share the space.", "Our own script averages the atoms' charges, and gives any maximum of the density on a bond between two like atoms of a non-metal or metalloid to those atoms.", "Electrons between the atoms, as in an electride, count as an atom's unless the density has a maximum there."], "values": {"mean_charges_e": {"Ca": 1.2, "La": 0.37, "Mg": -0.56}, "charges_of_unlike_sites_e": {"Mg1": 0.51, "Mg2": -0.82}, "mean_basin_volumes_Å3": {"Ca": 17.8, "La": 34.6, "Mg": 32.2}}, "structure": {"cell": {"a": 5.486, "c": 15.358}, "sites": [["Ca", "4e", 0, 0, 0.2571], ["La", "2a", 0, 0, 0], ["Mg", "2b", 0, 0, 0.5], ["Mg", "8g", 0, 0.5, 0.1185]], "relaxed_in": "r²SCAN", "starting_structure": "a calculated one from the Alexandria database"}, "ground_state": {"method": "r²SCAN", "program": "our DFT code", "energy_above_hull_meV_per_atom": 51, "magnetic_order": "none"}, "run_times": {"this_property": ["Our DFT code, r²SCAN single point with Bader charges (8 atoms, 392 k-points): 12 s on 4 vCPUs (AMD EPYC)."]}}